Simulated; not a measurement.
{"formula": "TaNb2Au", "space_group": "Cmmm", "property": "Mössbauer parameters", "of": {"nucleus": "197Au"}, "method": {"name": "r²SCAN", "program": "dft", "known_error": "Those of linear gold(I) were 11 to 38% too small, and those of square-planar gold(III) up to 1.9 mm/s off, most of all where the measured one is near zero."}, "notes": ["Spin–orbit coupling is left out, which can move the gradients at and beside Ta and Au. In our tests it moved some heavy elements' by next to nothing, and Bi's in Bi₂Se₃ by over half.", "The line was fitted to shifts from −1.47 to +2.45 mm/s, so one outside that range may be further off."], "values": {"sites": {"Au": {"isomer_shift_mm_per_s": null, "quadrupole_splitting_mm_per_s": -1.99, "Vzz_1e21_V_per_m2": -17.4, "asymmetry": 0.69, "Vzz_axis": "along c"}}}, "structure": {"cell": {"a": 3.479, "b": 4.396, "c": 9.268}, "sites": [["Ta", "2a", 0, 0, 0], ["Nb", "4l", 0, 0.5, 0.2509], ["Au", "2d", 0, 0, 0.5]], "relaxed_in": "r²SCAN", "starting_structure": "a calculated one, made by putting other elements into a structure from the Materials Project or the Crystallography Open Database and relaxing it with the learned potential PET-OMat"}, "ground_state": {"method": "r²SCAN", "program": "dft", "energy_above_hull_meV_per_atom": 17, "magnetic_order": "none"}, "notes_on_the_results": {"notes": ["The parameters are for atoms at rest. Velocities are for the γ ray of 77.3 keV. The splitting has the sign of eQVzz, for the ground level's tabulated quadrupole moment Q of +547 mb (Stone, IAEA, INDC(NDS)-0833, 2021).", "At Au the isomer shift comes out as +3.04 mm/s.", "By Löwdin's projections in the DFT code, Au's d orbitals hold 9.58 electrons, and dxy + dx²−y² − (dxz + dyz)/2 − dz² is +0.04, with z along the axis of Vzz. These counts move charge from anions to cations, so they compare only between sites with like neighbours, and to about 0.03 electron. A positive imbalance makes Vzz more positive, but uneven p orbitals, which aren't counted, often outweigh it.", "The isomer shift is against a source in Pt, from the density at the nucleus by a straight line that is fitted to the measured shifts of 12 sites. It misses those by nearly a fifth of their range, so the shift isn't given as a value."]}, "run_times": {"this_property": ["r²SCAN single point with electric field gradients (4 atoms, 13,872 k-points): 5.2 min on 4 vCPUs (Intel Xeon).", "r²SCAN single point with electric field gradients on a coarser k-mesh as a check (4 atoms, 5,760 k-points): 2.0 min on 4 vCPUs (Intel Xeon).", "r²SCAN single point (4 atoms, 2,888 k-points): 28 s on 4 vCPUs (AMD EPYC).", "Together these used 30 vCPU-minutes."]}}